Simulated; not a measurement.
{"formula": "Ag3(SeO4)F", "space_group": "P-43m", "property": "piezoelectric response", "method": {"name": "r²SCAN, from the Berry phases and stresses of strained cells, the Born charges and the vibrations at Γ, at 0 K", "program": "dft", "known_error": "In our tests of r²SCAN on three crystals like wurtzite, d₃₃ was 2 to 20% from the measured one, and a soft crystal's coefficients, or those whose electrons' and atoms' parts largely cancel, can be much further off."}, "notes": ["The coefficients are the independent ones of one domain, in Voigt's notation, with x along a and y in the plane of a and b. e is for a held strain, and d for a free crystal. Both change sign in the inverted crystal.", "The remaining notes are on the crystal's structure and ground state.", "r²SCAN puts Cu's and Ag's filled d levels too high, so such a compound's gap is typically 0.8 to 1.5 eV too narrow, and can close."], "caution": "Some of these results are doubtful; see the notes after them.", "values": {"largest_longitudinal_e_C_per_m2": 0.76, "largest_longitudinal_d_pC_per_N": 48.5, "largest_shear_d_pC_per_N": 84.0, "size_of_hydrostatic_d_pC_per_N": 0.0, "largest_longitudinal_g_mV_m_per_N": 355, "largest_thickness_coupling_k2_percent": 7.9, "largest_shear_thickness_coupling_k2_percent": 40.3, "largest_clamped_film_e31f_C_per_m2": 0.99, "largest_harvesting_figure_GPa": 11.1, "e_C_per_m2": {"e14": 0.66}, "d_pC_per_N": {"d14": 84.0}, "elastic_constants_GPa": {"C11": 75.8, "C12": 69.4, "C44": 7.8}}, "structure": {"cell": {"a": 5.101}, "sites": [["Ag", "3c", 0, 0.5, 0.5], ["Se", "1a", 0, 0, 0], ["O", "4e", 0.1874, 0.1874, 0.1874], ["F", "1b", 0.5, 0.5, 0.5]], "relaxed_in": "r²SCAN", "starting_structure": "a calculated one, made by putting other elements into a structure from the Materials Project or the Crystallography Open Database and relaxing it with the learned potential PET-OMat"}, "ground_state": {"method": "r²SCAN", "program": "dft", "energy_above_hull_meV_per_atom": 18, "magnetic_order": "none"}, "notes_on_the_results": {"notes": ["The longitudinal e is largest in size along [111], at +0.76 C/m². Of that, −0.47 comes from the electrons with the atoms held, and +1.23 from the atoms' shifts.", "A plate's most nearly longitudinal thickness vibration has a coupling k² of up to 7.9%, with the plate's normal along [111]. Along it, the static permittivity with the cell held is 9.2, and the stiffness against stretching is 82 GPa. A shear thickness vibration's k² is up to 40.3%, with the normal along [110]. Its motion is along (x, y, z) = (0.00, 0.00, 1.00), with an e of 0.66 C/m² in size and a stiffness at zero field of 7.8 GPa. The static permittivity along that normal is 9.2.", "In a film that its substrate holds in the plane, the transverse coefficient e₃₁,f, which is the charge on its faces for a stretch in the plane, is up to 0.99 C/m² in size, with the film's normal along [111]. With that normal, e₃₁,f is −0.99 C/m² for any stretch in the plane. Of the −0.99, +0.61 comes from the electrons with the atoms held, and −1.60 from the atoms' shifts. The harvesting figure e₃₁,f²/ε is up to 11.1 GPa, with the normal along [111], where the film's relative permittivity is 10.0.", "In size, the largest longitudinal d is 48.5 pC/N, along [111]. The largest voltage coefficient g of a plate with electrodes on its faces, which is d over the free crystal's permittivity, both along its normal, is 355 mV m/N, along [111]. The largest shear coefficient of any cut is 84.0 pC/N in size, with the field along [001], and the shear in the plane normal to the field. The crystal isn't polar, so an equal pressure on all sides gives no polarisation.", "Without the outer atoms of its molecular groups or complex anions, the crystal is within 0.2 Å of having an inversion centre. So the effect rests on the orientation that those have here."]}, "run_times": {"this_property": ["r²SCAN DFPT Γ-point phonons, permittivity and Born charges with their ground state (9 atoms, 108 k-points, further k-points of its own for the field's response): 62 s on 4 vCPUs (Intel Xeon).", "r²SCAN single point with Berry-phase polarisation, 3 runs (9 atoms, 7×7×7 k-mesh): 16 to 29 s each on 4 vCPUs (Intel Xeon), summing to 74 s.", "Together these used 9.1 vCPU-minutes."]}}